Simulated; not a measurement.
{"material": "amorphous SiO₂/largely crystalline HfO₂ with an oxide layer of 50% Ga and 50% Sn, at 3.6×10¹⁴ cations/cm²", "family": "thinner and thicker dipole layers between amorphous silica and largely crystalline hafnia", "design": {"dopant": "Sn", "codopant": "Ga", "share": 50, "cations": 4}, "added_cations_1e14_per_cm2": {"Ga": 1.81, "Sn": 1.81}, "method": "Learned potentials made this structure. NEP89 quenched the two films, and PET-MAD relaxed them, and then, with every mass set to 25 u, melted the middle of the stack at 5000 K, held it at 3200 K for 4.5 ps, cooled it to 1400 K in 9 ps and then to 100 K, and relaxed it. r²SCAN at 500 eV (PAW, Γ point, dipole correction) then relaxed it for up to 12 steps, towards 0.12 eV/Å. Atoms tagged 0 stayed where the potentials put them, and those tagged 2 moved as one body. The undoped stacks' and crystalline oxides' values were calculated beforehand in the DFT code, with the same PAW files. A threshold shift is the vacuum step of a blank, which is the same stack with a layer of HfO₂, less this stack's. The blank's layer has as many cations as this one. What HSE06 adds to the blank is taken from a blank with eight. No cell was tested for whether bonds still join the silica to the hafnia.", "check_against_measurements": "At this dose the method failed its check. With La, Al and Y, mean shifts from the blank were 0.165 V off, where predicting no shift gives 0.166, though the three came out in the measured order. From the stack with no layer, which wasn't the check's zero, they were 0.05 V off. The measured values were interpolated or scaled from other doses, and the other elements and quantities are unchecked at this one. No measured shift was compared for Ga. No measured shift was compared for Sn.", "limits": "There is no silicon channel, gate metal or fixed charge, and the layer was put at the interface by hand. The potentials have no explicit long-range electrostatics. PET-MAD's energies favour large dipoles more than r²SCAN's do, so it probably exaggerates differences between layers. The slab's free faces can set its gap. The melt's height is fixed by an assumed volume for each oxide, which the added thickness mostly repeats.", "note": "This is one small glass. Its step scatters from glass to glass by 0.6 to 1.2 V, depending on the layer, so only the mean of many is a prediction. A state's shares are as the DFT code divides it among the atoms, and another division would give other shares.", "zero_of_the_shifts": "The blank only adds HfO₂ to HfO₂, which should shift nothing, yet its vacuum step lies 0.21 ± 0.05 V from that of the stack with no layer, for an unknown cause. So the zero of these shifts is unsure by about that much, and those from the blank were mostly more negative than the measured ones.", "threshold_shift_of_all_cells_V": {"mean": 0.028, "standard_error": 0.079, "cells": 119, "mean_from_the_stack_with_no_layer": 0.277}, "r2SCAN": {"vacuum_step_hafnia_less_silica_eV": -2.509, "slab_gap_eV": 3.542, "highest_filled_state_shares": {"O": 0.96, "Si": 0.03, "Hf": 0.0, "Ga": 0.01, "Sn": 0.0}, "lowest_empty_state_shares": {"O": 0.59, "Si": 0.03, "Hf": 0.09, "Ga": 0.02, "Sn": 0.28}, "threshold_shift_V": 0.938, "largest_force_left_eV_per_angstrom": 0.103, "dopants": {"Ga": {"effective_coordination_number": 3.83, "oxygen_bond_angstrom": 1.842, "share_of_its_oxygens_on_Si": 0.57, "share_of_its_oxygens_on_Hf": 0.43}, "Sn": {"effective_coordination_number": 3.94, "oxygen_bond_angstrom": 1.942, "share_of_its_oxygens_on_Si": 0.62, "share_of_its_oxygens_on_Hf": 0.38}}, "Si_O_Si_bridges": 42, "oxygens_on_one_Si": 12, "O_O_bonds": 0}, "structure_from_the_learned_potentials": {"cell_angstrom": [10.5, 10.5, 28.0], "elements": "O O O O O Si Si O O O O O O O Si O O Si O O O Si Si Si Si O O Si O O O Si O Si O O O O O O O Si O O O Si O Si O O Si Si O O Si O Si O O Si Si O O O Si O Si O O Si O Si Hf Hf Hf Hf Hf O O O O Hf O O Hf O Hf Hf Hf O O O O Hf O Hf O O O O O O O O O O O O O O O Hf Hf O Hf O Hf O O O Hf O Hf O O O O Hf O Hf O Hf Hf Hf O O O O O O O O O Hf Ga O O Sn O O O Ga O Sn O", "tags": "11101111001111100001111010001011000001101101100001000001001011000110000121212121212221212211122211122221221121121221221211112211111121221221221111111111111", "positions_angstrom": [[1.317, 6.286, 13.052], [0.214, 9.031, 12.862], [1.979, 4.682, 10.308], [6.349, 4.383, 5.921], [6.958, 9.125, 9.174], [4.516, 7.105, 13.818], [1.522, 3.804, 11.624], [5.188, 6.734, 12.378], [3.03, 7.819, 6.273], [0.044, 4.913, 8.652], [10.455, 0.423, 9.911], [7.921, 3.212, 12.556], [8.022, 0.318, 10.807], [7.174, 5.341, 11.457], [9.702, 8.869, 14.115], [4.617, 9.996, 6.442], [5.6, 1.878, 5.927], [1.66, 4.864, 8.708], [2.139, 3.711, 7.676], [3.686, 6.012, 14.774], [7.199, 8.139, 11.529], [6.697, 3.786, 11.662], [2.487, 9.017, 9.583], [7.954, 4.515, 6.185], [6.403, 6.735, 11.258], [3.749, 8.804, 8.622], [10.024, 2.492, 7.607], [2.183, 3.877, 6.055], [6.444, 3.003, 10.221], [4.959, 3.397, 8.001], [2.34, 7.841, 10.67], [9.474, 2.968, 12.925], [3.728, 3.622, 5.625], [8.817, 10.15, 6.321], [9.662, 0.844, 5.59], [1.021, 2.878, 5.459], [1.15, 9.013, 8.62], [5.348, 3.758, 12.49], [6.164, 6.718, 9.63], [2.187, 6.271, 8.113], [3.663, 1.238, 12.513], [3.017, 1.323, 11.044], [5.723, 0.973, 8.4], [9.337, 8.599, 10.105], [2.644, 10.365, 10.465], [6.803, 7.678, 8.472], [1.872, 5.429, 5.646], [10.202, 9.527, 9.104], [5.679, 7.827, 7.303], [3.273, 10.065, 18.954], [5.149, 3.364, 6.373], [10.038, 2.383, 5.979], [9.385, 9.998, 7.823], [8.171, 4.303, 7.801], [5.798, 0.552, 6.818], [4.009, 2.066, 10.018], [9.48, 3.697, 8.549], [8.848, 3.365, 5.439], [9.791, 1.547, 12.215], [4.233, 8.568, 7.108], [7.865, 9.228, 10.507], [9.187, 2.793, 9.915], [7.244, 10.468, 6.438], [8.555, 5.945, 5.669], [9.135, 7.288, 6.388], [1.701, 2.276, 11.116], [5.346, 2.36, 9.196], [8.223, 7.359, 7.747], [0.26, 7.228, 6.566], [1.817, 6.752, 6.601], [8.934, 8.699, 5.587], [9.353, 1.314, 10.675], [1.029, 1.333, 22.125], [7.335, 4.994, 18.321], [3.623, 3.083, 21.04], [1.926, 8.322, 18.427], [8.872, 6.583, 21.016], [5.583, 1.711, 17.557], [2.507, 4.832, 20.744], [8.787, 4.84, 16.916], [7.752, 4.834, 20.732], [4.252, 3.103, 16.944], [4.994, 3.087, 22.513], [7.436, 10.077, 22.55], [6.288, 1.332, 22.136], [8.129, 9.099, 13.672], [3.624, 6.585, 21.037], [9.821, 2.932, 16.485], [8.87, 10.083, 21.016], [2.181, 3.081, 22.561], [0.648, 3.318, 18.169], [5.667, 4.596, 17.252], [0.772, 5.048, 15.694], [6.289, 4.833, 22.133], [10.238, 3.083, 22.492], [1.033, 4.83, 22.127], [3.067, 4.843, 17.038], [0.85, 10.101, 18.642], [9.964, 10.048, 15.166], [5.034, 1.339, 20.554], [5.034, 8.333, 20.553], [7.437, 6.583, 22.548], [2.179, 6.583, 22.553], [0.461, 8.345, 16.972], [7.753, 8.332, 20.729], [10.281, 1.336, 20.535], [7.896, 3.147, 18.945], [3.179, 3.042, 18.936], [10.281, 8.337, 20.537], [5.662, 7.34, 15.004], [9.711, 7.387, 14.828], [6.29, 8.33, 22.132], [10.153, 6.46, 16.511], [7.437, 3.084, 22.55], [1.033, 8.334, 22.124], [8.448, 6.637, 18.906], [3.622, 10.086, 21.036], [4.993, 10.086, 22.508], [6.05, 9.937, 18.472], [2.178, 10.084, 22.557], [4.456, 10.313, 17.26], [0.815, 6.411, 18.295], [7.236, 1.254, 18.523], [0.498, 1.313, 16.827], [10.24, 6.584, 22.491], [4.993, 6.585, 22.513], [3.091, 1.285, 16.978], [7.256, 8.35, 18.62], [3.325, 6.58, 18.888], [4.35, 6.443, 16.962], [6.05, 6.935, 17.941], [1.896, 4.808, 18.667], [8.87, 3.084, 21.017], [1.758, 1.412, 18.466], [2.505, 1.335, 20.742], [10.281, 4.831, 20.539], [8.478, 1.437, 16.968], [2.508, 8.337, 20.743], [5.031, 4.838, 20.554], [3.462, 8.344, 16.995], [10.237, 10.089, 22.49], [7.752, 1.332, 20.738], [8.087, 8.656, 16.781], [9.892, 10.116, 17.12], [2.005, 5.227, 14.309], [9.693, 2.941, 14.536], [4.172, 2.984, 15.069], [1.85, 8.035, 12.528], [2.488, 3.927, 12.988], [5.534, 10.112, 15.613], [3.523, 8.356, 13.547], [4.065, 2.818, 13.299], [0.013, 4.02, 12.2], [6.925, 8.89, 15.152], [8.576, 10.086, 18.9]]}, "structure_after_r2SCAN": {"cell_angstrom": [10.5, 10.5, 28.0], "elements": "O O O O O Si Si O O O O O O O Si O O Si O O O Si Si Si Si O O Si O O O Si O Si O O O O O O O Si O O O Si O Si O O Si Si O O Si O Si O O Si Si O O O Si O Si O O Si O Si Hf Hf Hf Hf Hf O O O O Hf O O Hf O Hf Hf Hf O O O O Hf O Hf O O O O O O O O O O O O O O O Hf Hf O Hf O Hf O O O Hf O Hf O O O O Hf O Hf O Hf Hf Hf O O O O O O O O O Hf Ga O O Sn O O O Ga O Sn O", "tags": "11101111001111100001111010001011000001101101100001000001001011000110000121212121212221212211122211122221221121121221221211112211111121221221221111111111111", "positions_angstrom": [[1.485, 6.453, 13.151], [0.486, 9.218, 12.689], [2.05, 4.677, 10.278], [6.349, 4.383, 5.921], [6.958, 9.115, 9.198], [4.716, 7.303, 13.698], [1.563, 3.818, 11.576], [5.254, 6.719, 12.294], [3.03, 7.819, 6.273], [0.044, 4.913, 8.652], [10.469, 0.428, 9.9], [7.939, 3.235, 12.518], [8.045, 0.32, 10.809], [7.284, 5.345, 11.383], [9.979, 9.137, 13.941], [4.617, 9.996, 6.442], [5.6, 1.878, 5.927], [1.66, 4.864, 8.708], [2.139, 3.711, 7.676], [3.91, 6.264, 14.694], [7.239, 8.132, 11.544], [6.748, 3.808, 11.575], [2.488, 8.998, 9.571], [7.954, 4.515, 6.185], [6.479, 6.722, 11.21], [3.749, 8.804, 8.622], [10.024, 2.492, 7.607], [2.183, 3.877, 6.055], [6.487, 2.989, 10.166], [4.959, 3.397, 8.001], [2.385, 7.767, 10.6], [9.518, 3.06, 12.812], [3.728, 3.622, 5.625], [8.817, 10.15, 6.321], [9.662, 0.844, 5.59], [1.021, 2.878, 5.459], [1.15, 9.013, 8.62], [5.366, 3.845, 12.343], [6.182, 6.702, 9.609], [2.187, 6.271, 8.113], [3.716, 1.264, 12.519], [3.042, 1.298, 11.054], [5.723, 0.973, 8.4], [9.352, 8.598, 10.112], [2.662, 10.312, 10.528], [6.803, 7.678, 8.472], [1.872, 5.429, 5.646], [10.202, 9.527, 9.104], [5.679, 7.827, 7.303], [3.661, 10.43, 18.724], [5.149, 3.364, 6.373], [10.038, 2.383, 5.979], [9.385, 9.998, 7.823], [8.171, 4.303, 7.801], [5.798, 0.552, 6.818], [4.026, 2.036, 10.017], [9.48, 3.697, 8.549], [8.848, 3.365, 5.439], [9.822, 1.598, 12.188], [4.233, 8.568, 7.108], [7.887, 9.228, 10.514], [9.187, 2.796, 9.91], [7.244, 10.468, 6.438], [8.555, 5.945, 5.669], [9.135, 7.288, 6.388], [1.739, 2.27, 11.134], [5.352, 2.355, 9.182], [8.223, 7.359, 7.747], [0.26, 7.228, 6.566], [1.817, 6.752, 6.601], [8.934, 8.699, 5.587], [9.369, 1.319, 10.658], [1.48, 1.716, 21.871], [7.642, 5.379, 18.122], [4.074, 3.466, 20.786], [2.276, 8.702, 18.187], [9.322, 6.966, 20.763], [5.962, 2.064, 17.257], [2.958, 5.214, 20.491], [9.061, 5.178, 16.733], [8.203, 5.217, 20.478], [4.598, 3.456, 16.747], [5.445, 3.47, 22.26], [7.887, 10.46, 22.296], [6.739, 1.714, 21.882], [8.421, 9.363, 13.448], [4.075, 6.968, 20.783], [10.211, 3.355, 16.277], [9.32, 10.466, 20.762], [2.631, 3.463, 22.307], [1.012, 3.63, 18.081], [5.99, 4.97, 17.022], [0.966, 5.192, 15.67], [6.739, 5.216, 21.88], [10.689, 3.465, 22.238], [1.484, 5.213, 21.873], [3.385, 5.186, 16.847], [1.221, 10.487, 18.387], [10.265, 10.362, 14.931], [5.484, 1.722, 20.301], [5.485, 8.716, 20.299], [7.888, 6.966, 22.294], [2.63, 6.966, 22.3], [0.748, 8.701, 16.802], [8.204, 8.715, 20.475], [10.731, 1.719, 20.281], [8.18, 3.526, 18.739], [3.592, 3.414, 18.71], [10.732, 8.72, 20.283], [5.91, 7.604, 14.831], [9.965, 7.685, 14.727], [6.741, 8.713, 21.878], [10.412, 6.798, 16.419], [7.887, 3.467, 22.296], [1.483, 8.717, 21.871], [8.875, 7.021, 18.617], [4.072, 10.469, 20.782], [5.443, 10.469, 22.254], [6.405, 10.309, 18.221], [2.629, 10.466, 22.304], [4.81, 10.673, 17.007], [1.211, 6.774, 18.079], [7.593, 1.626, 18.281], [0.871, 1.715, 16.572], [10.69, 6.967, 22.237], [5.444, 6.967, 22.259], [3.448, 1.637, 16.767], [7.604, 8.731, 18.392], [3.715, 6.941, 18.672], [4.693, 6.774, 16.773], [6.414, 7.278, 17.761], [2.249, 5.152, 18.47], [9.321, 3.467, 20.763], [2.116, 1.78, 18.243], [2.956, 1.718, 20.488], [10.732, 5.214, 20.285], [8.863, 1.808, 16.793], [2.959, 8.72, 20.49], [5.482, 5.22, 20.3], [3.793, 8.701, 16.774], [10.688, 10.472, 22.236], [8.203, 1.715, 20.485], [8.345, 9.04, 16.534], [10.238, 10.532, 16.865], [2.272, 5.331, 14.287], [9.83, 3.165, 14.395], [4.286, 3.366, 14.892], [2.062, 8.128, 12.459], [2.522, 3.995, 12.936], [5.829, 10.433, 15.325], [3.76, 8.565, 13.38], [4.119, 2.894, 13.18], [0.039, 4.098, 12.048], [7.182, 9.166, 14.894], [8.949, 10.446, 18.663]]}, "run_times": ["melt and quench of 2 cells with the learned potential PET-MAD, 64 runs (155 atoms): 1,915 to 4,981 s each on 4 vCPUs (AMD EPYC, Intel Xeon).", "r²SCAN relaxation, 128 runs (155 atoms): 108 to 999 s each on 16 vCPUs (AMD EPYC, Intel Xeon).", "HSE06 single point, 4 runs (155 atoms): 549 to 798 s each on 16 vCPUs (AMD EPYC, Intel Xeon)."]}